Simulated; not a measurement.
{"material": "P4/mmm CoPt(001) on P-6m2 WN(10-12)", "family": "joints between two conductors", "design": {"substrate": "WN", "film": "CoPt", "fit": 1}, "method": "One abrupt interface between two stoichiometric slabs in vacuum, at 0 K, with the film strained to the substrate. Indices are on the axes of each space group's standard setting. Each crystal was relaxed beforehand in r²SCAN+rVV10 in VASP. The learned potential PET-MAD ranked its faces and endings, and with D3 chose the arrangement, and but for magnetic metals and some other magnets set the film's thinning and inner displacements and each slab's far face, which DFT holds as they are. r²SCAN+rVV10 in our DFT code (PAW, 480 eV, dipole correction) relaxed up to 6 Å on each side of the interface, and the same atoms of each slab alone, for up to three pairs of endings. The values are those of the pair with the highest work of separation less the cost of its two cuts, which is the potential's less what the bare slabs gain in DFT.", "check_against_measurements": {"summary": "The works were compared with published values for 30 pairs. The 6 pairs of solid elements, whose values rest on estimated surface energies, were 0.27 J/m² off (root mean square), but the 24 of a metal on a carbide, nitride or boride, mostly measured as liquid drops and then raised by 28% (the median by which the solid metals' calculated surface energies exceed their liquids' measured surface tensions), were 1.3 J/m² too high on average, and their differences hardly beat predicting none (1.15 against 1.26 J/m²). The work functions of 41 faces, nearly all of elements, were 0.31 eV off, and 0.11 eV too low on average. Works between other compounds, and the distance, are unchecked. About a fifth of the library was added after this comparison: most of its magnets, ordered alloys and semimetals, every crystal of over 24 atoms, and those with Pr, Nd or a noble gas.", "properties": {"work of separation": {"bar": "missed, with an error in a change of 1.18 J/m², against a bar of 0.45 and 1.44 for predicting no change", "least_change_taken_as_resolved": "1.45 J/m²"}, "contact potential": {"bar": "missed, with an error in a change of 0.41 eV, against a bar of 0.30 and 0.82 for predicting no change", "least_change_taken_as_resolved": "0.45 eV"}}}, "warnings": ["Nothing tests how far the two crystals would react in time, or whether this interface could be grown. Other faces, endings or oxygen contents can give very different values."], "caution": "Some of these results are doubtful; see the notes after them.", "substrate": {"formula": "WN", "space_group": "P-6m2", "lattice_lengths_A": [2.845, 2.845, 2.888], "face": "(10-12)", "cells_in_the_ending": 1, "outer_planes_before_relaxing": "W, N at 0.8 Å, W at 1.2 Å, N at 2.1 Å", "on_the_relaxed_bare_face": "each element's outermost atom lies at a depth of 0.0 Å for W and 0.7 Å for N", "bare_work_function_eV": 4.38}, "film": {"formula": "CoPt", "space_group": "P4/mmm", "lattice_lengths_A": [2.672, 2.672, 3.711], "face": "(001)", "cells_in_the_ending": 1, "outer_planes_before_relaxing": "Co, Pt at 1.9 Å", "on_the_relaxed_bare_face": "each element's outermost atom lies at a depth of 0.0 Å for Co and 1.9 Å for Pt", "note": "The lattice lengths are the unstrained crystal's, and the bare levels the strained film's.", "bare_work_function_eV": 4.62}, "fit": "5 cells of CoPt(001) on 2 of WN(10-12), with [2-10] along [1-210], in 32.5 Å² and 80 atoms; the film is strained by −4.4% and −4.8% in the plane and +5.0% along its normal", "values": {"work_of_separation_J_per_m2": 5.3, "shortest_distance_across_A": 2.41, "contact_potential_eV": 0.24}, "standard_errors": {}, "definitions": {"work_of_separation_J_per_m2": "The energy to part the interface into two relaxed slabs, with the film still strained.", "shortest_distance_across_A": "The shortest distance between an atom of the substrate and one of the film.", "contact_potential_eV": "The film's work function less the substrate's, on the bare faces that join."}, "search": ["the learned potential PET-MAD, with D3's dispersion, relaxed 32 placings of 2 pairs of endings, and has a work of separation of 5.14 J/m² for this one", "WN ends, before relaxing and in one cell of its face, in W, N at 0.8 Å, W at 1.2 Å, N at 2.1 Å", "CoPt ends, before relaxing and in one cell of its face, in Co, Pt at 1.9 Å", "the potential has no spin, and was given Ni in place of Co", "in the search, ferromagnetic CoPt kept its bulk's structure throughout"], "other_endings": ["in the same DFT with CoPt ending in Pt, Co at 1.9 Å, which ranks 0.44 J/m² behind: contact potential +0.82 eV and work of separation 4.84 J/m², with a bare work function of 5.20 eV for CoPt and Pt–W nearest across (its joined cell's furthest atom, of Pt, moved 0.86 Å)"], "bonding": "shortest distance across 2.41 Å (Co–W, the film's atom first); contacts within 1.17 times their covalent radii and 0.7 Å of both atoms' shortest: Co–W 33.9 per nm² at 2.41–2.91 Å", "structure": {"cell_A": [[5.69, 0.0, 0.0], [0.0, 5.711, 0.0], [0.0, 0.0, 40.32]], "symbols": "N W N W N W N W N W N W N W N W N W N W N W N W N W N W N W N W N W N W N W N W Pt Co Pt Co Pt Co Pt Co Pt Co Pt Co Pt Co Pt Co Pt Co Pt Co Pt Co Pt Co Pt Co Pt Co Pt Co Pt Co Pt Co Pt Co Pt Co Pt Co", "substrate_atoms": 40, "positions_from_the_learned_potential_A": [[2.85, 4.77, 6.59], [1.43, 3.65, 7.33], [1.42, 1.55, 7.75], [0.0, 0.15, 8.38], [2.85, 3.66, 8.96], [1.43, 2.23, 9.73], [1.42, 0.12, 10.06], [0.0, 4.41, 10.93], [2.84, 2.23, 11.35], [1.42, 0.79, 12.17], [1.42, 4.36, 12.58], [5.69, 2.95, 13.38], [2.84, 0.78, 13.82], [1.43, 5.05, 14.69], [1.42, 2.95, 14.99], [0.0, 1.53, 15.84], [2.84, 5.07, 16.31], [1.44, 3.71, 17.38], [1.41, 1.61, 17.38], [0.01, 0.08, 18.3], [0.0, 4.77, 6.59], [4.27, 3.65, 7.33], [4.27, 1.55, 7.75], [2.85, 0.15, 8.38], [0.0, 3.66, 8.96], [4.27, 2.23, 9.73], [4.27, 0.12, 10.06], [2.85, 4.41, 10.93], [0.0, 2.23, 11.35], [4.27, 0.79, 12.17], [4.27, 4.36, 12.58], [2.84, 2.96, 13.37], [5.69, 0.78, 13.82], [4.26, 5.07, 14.67], [4.26, 2.95, 15.03], [2.84, 1.54, 15.82], [0.0, 5.07, 16.27], [4.26, 3.67, 17.24], [4.28, 1.6, 17.36], [2.79, 0.29, 18.26], [0.2, 5.43, 33.73], [0.77, 1.44, 31.78], [0.2, 5.43, 29.83], [0.77, 1.44, 27.88], [0.2, 5.43, 25.93], [0.77, 1.44, 23.98], [0.2, 5.43, 22.03], [0.77, 1.44, 20.08], [1.34, 3.15, 33.73], [1.91, 4.86, 31.78], [1.34, 3.15, 29.83], [1.91, 4.86, 27.88], [1.34, 3.15, 25.93], [1.91, 4.86, 23.98], [1.34, 3.15, 22.03], [1.91, 4.86, 20.08], [3.61, 4.29, 33.73], [4.18, 0.29, 31.78], [3.61, 4.29, 29.83], [4.18, 0.29, 27.88], [3.61, 4.29, 25.93], [4.18, 0.29, 23.98], [3.61, 4.29, 22.03], [4.18, 0.29, 20.08], [4.75, 2.01, 33.73], [5.32, 3.72, 31.78], [4.75, 2.01, 29.83], [5.32, 3.72, 27.88], [4.75, 2.01, 25.93], [5.32, 3.72, 23.98], [4.75, 2.01, 22.03], [5.32, 3.72, 20.08], [2.48, 0.87, 33.73], [3.04, 2.58, 31.78], [2.48, 0.87, 29.83], [3.04, 2.58, 27.88], [2.48, 0.87, 25.93], [3.04, 2.58, 23.98], [2.48, 0.87, 22.03], [3.04, 2.58, 20.08]], "relaxed_positions_A": [[2.85, 4.77, 6.59], [1.43, 3.65, 7.33], [1.42, 1.55, 7.75], [0.0, 0.15, 8.38], [2.85, 3.66, 8.96], [1.43, 2.23, 9.73], [1.42, 0.12, 10.06], [0.0, 4.41, 10.93], [2.84, 2.23, 11.35], [1.42, 0.79, 12.17], [1.42, 4.36, 12.58], [5.69, 2.96, 13.39], [2.84, 0.78, 13.82], [1.43, 5.03, 14.7], [1.43, 2.96, 14.97], [0.02, 1.54, 15.85], [2.9, 5.12, 16.18], [1.43, 3.28, 18.23], [1.45, 1.42, 17.37], [0.05, 0.02, 18.26], [0.0, 4.77, 6.59], [4.27, 3.65, 7.33], [4.27, 1.55, 7.75], [2.85, 0.15, 8.38], [0.0, 3.66, 8.96], [4.27, 2.23, 9.73], [4.27, 0.12, 10.06], [2.85, 4.41, 10.93], [0.0, 2.23, 11.35], [4.27, 0.79, 12.17], [4.27, 4.36, 12.58], [2.85, 2.96, 13.38], [5.7, 0.8, 13.82], [4.28, 5.11, 14.64], [4.28, 2.96, 15.07], [2.85, 1.54, 15.84], [-0.04, 5.14, 16.19], [4.25, 3.59, 17.19], [4.28, 1.53, 17.33], [2.81, 0.05, 18.23], [0.2, 5.46, 33.75], [0.77, 1.46, 31.8], [0.2, 5.46, 29.86], [0.77, 1.46, 27.91], [0.2, 5.46, 25.96], [0.75, 1.46, 24.02], [0.19, 5.47, 22.11], [0.78, 1.56, 20.16], [1.34, 3.18, 33.75], [1.9, 4.89, 31.8], [1.34, 3.18, 29.86], [1.9, 4.89, 27.91], [1.34, 3.18, 25.96], [1.92, 4.89, 24.03], [1.33, 3.19, 22.14], [1.83, 4.85, 20.23], [3.61, 4.32, 33.75], [4.18, 0.32, 31.8], [3.61, 4.32, 29.86], [4.18, 0.32, 27.91], [3.61, 4.32, 25.96], [4.18, 0.34, 24.02], [3.61, 4.32, 22.04], [4.21, 0.34, 20.23], [4.75, 2.04, 33.75], [5.32, 3.75, 31.8], [4.75, 2.04, 29.86], [5.32, 3.75, 27.91], [4.75, 2.04, 25.96], [5.31, 3.75, 24.01], [4.75, 2.06, 22.03], [5.23, 3.75, 19.92], [2.47, 0.89, 33.75], [3.04, 2.61, 31.8], [2.47, 0.89, 29.86], [3.04, 2.61, 27.91], [2.47, 0.89, 25.96], [3.05, 2.61, 24.01], [2.47, 0.91, 22.09], [3.05, 2.62, 20.04]], "largest_force_eV_per_A": 0.056}, "notes_on_the_results": {"warnings": ["The crystals have begun to react or mix, and the values include that. These atoms have lost at least half of their shortest bonds to their own crystal, and are bonded to the other: 1 W of WN (from N to Co)."]}, "run_times": ["structure search with the learned potential PET-MAD and D3 (80 atoms): 108 s on 16 vCPUs (Intel Xeon).", "r²SCAN+rVV10 relaxation of a slab in our DFT code, 5 runs (40 to 80 atoms): 51 to 1,856 s each on 16 vCPUs (AMD EPYC, Intel Xeon).", "r²SCAN+rVV10 single point of a slab in our DFT code, 5 runs (40 to 80 atoms): 72 to 1,260 s each on 16 vCPUs (AMD EPYC, Intel Xeon)."]}